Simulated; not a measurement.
{"subject": "A step of wet etching: the Si–Ge bond of Si(OH)–Ge at a corner of a ten-atom cage cut from silicon and capped with H, as on a (111) face, with Si elsewhere, attacked in water by HF₂⁻, with 3 further water molecules", "context": "The cluster is a free molecule that stands for one site of SiGe, with no lattice to hold it. The etchant is met in buffered and dilute HF. Clusters and etchants are crossed systematically, so this needn't be a workable etch, and one step's rate isn't a film's etch rate.", "cluster_smiles": "O[Si:1]12[SiH2][SiH]3[SiH2][SiH]([SiH2][SiH]([SiH2]3)[GeH2:2]1)[SiH2]2", "etchant_smiles": "[F-:3].F", "numbered_atoms": "1 is the centre, 2 leaves it, and 3 or an atom like it attacks. Protons on N, O, S and halogens are free to move, so the names are of the starting forms.", "total_charge": -1, "method": {"search": "A learned potential (OrbMol-v2), with a correction for the solvent that we fitted to DFT, searched at random for the complexes, intermediates and saddles, with protons passing directly or by way of the other molecules. It kept only paths on which the named etchant breaks the named bond, though a water may bind the centre too, and which leave the cluster's other bonds whole. So an attack by another of the molecules, on another bond or on a capping group may be faster. Most of that search ran on a quicker network that we taught to copy the potential, which then refined the lowest. All structures are closed shells, so no path by way of radicals, or of the solid's own electrons and holes, was searched.", "structures_and_vibrations": "B3LYP-D4 in PySCF, in a C-PCM continuum of water with SMD's radii (but at least 2 Å for metals), then converged the lowest candidates, followed each saddle downhill to both its ends by relaxations in short steps, and gave the vibrations, by differences of its forces. Its basis is def2-SVP on H to F, and def2-TZVP on heavier atoms without the main groups' f functions, with diffuse functions on N, chalcogens and halogens. Every structure, vibration and energy here is from DFT or beyond. ", "energies": "Final energies are single points by PySCF, in the def2-TZVPD basis with density fitting, in SMD's continuum of water at 25 °C, with SMD18's radii for Br and I and at least 2 Å for each metal. Elements past Kr have def2's scalar-relativistic core potentials, and there is no other relativity, no spin–orbit coupling and no counterpoise correction. The second continuum is C-PCM, with 1.2 times the van der Waals radii (1.32 Å for H, and at least 2.4 Å for metals) and no surface tensions. The values in a vacuum are on the same structures. There most ions with two or more negative charges don't bind their last electrons, which only the basis holds in.", "charges_and_bond_orders": "Charges, Wiberg's bond orders (both in intrinsic atomic orbitals) and frontier levels are ωB97M-V's in SMD. Atoms are numbered by their lines in that point's own structure, and angles are in degrees.", "free_energies": "A free energy adds to each method's energy the zero-point and thermal terms of a rigid rotor and harmonic oscillator, with Grimme's free-rotor entropy for soft modes, at 1 mol/L. Each state is the lowest arrangement that was found for it, with no symmetry number or entropy of conformers, so values are for one bond. Changes of conformer and of hydrogen bonds, the moves of protons away from an intermediate's centre or within the reactants' and products' complexes, and a metal's uptake of water are all taken to be fast.", "barriers_and_rates": "The barrier is the largest rise in free energy along the path, from the separate reactants, their complex, or any intermediate that is reached before that rise's top. B3LYP-D4, with estimated thermal terms, judges which minima off the path are so reached. But where such a minimum seemed deep enough to raise the barrier, and its way in lay within about 30 kJ/mol of that top, ωB97M-V at 25 °C settles it for all methods. Every method's barrier is along the path that is lowest by ωB97M-V, which needn't be its own lowest. Rates are Eyring's, with no tunnelling or recrossing. The continuum is that of pure water at 25 °C at every temperature, which is a rough stand-in for a hot or concentrated bath, and its own entropy is counted in the energy. Bringing molecules together costs a gas's entropy here, so a barrier from the separate reactants probably grows too fast with temperature, by roughly 15 kJ/mol in 100 K, and these rates give no reliable activation energy."}, "known_errors": "These calculations missed their check against measurements, in every method. On 31 measured rates of molecules in water, ωB97M-V's barriers are 13 kJ/mol (17%) off on average, which is over a hundredfold in rate. It orders 49 of 53 clearly different pairs of molecules' rates rightly, but its differences are about as far off as the measured ones are large. Against 19 etch rates of Si, Ge and their compounds, each taken as one site's barrier, it's 27 kJ/mol (30%) off, and orders only 16 of 21 clear pairs rightly, so it doesn't predict selectivities. Its 22 activation energies are 30 kJ/mol (51%) too low on average. No molecule tested an oxidation, fluoride's attack on Si, or any bond of Si or Ge but Si–O, and nothing tested HfO₂, ZrO₂, a low-k film or any III–V compound but AlN. For bonds of Ge, ωB97M-V rightly makes SiGe slower than Si in TMAH, but with a barrier 40 kJ/mol (46%) too high. That of Ge in H₂O₂ is 57 (83%) too high, which wrongly makes it slower than Si there, though it really etches far faster. In our own tests, three new searches in place of the one, with an earlier and less thorough way of following them up, moved 102 barriers by 4 kJ/mol (6%) on average, 13 of them by over 10, and by at most 26. Converging and vibrating the structures again in a triple-zeta basis on every atom moved 21 smaller cases' barriers by 1.2 kJ/mol (1.4%) on average, and by at most 4. The forces leave out the grid's response. Adding it, on a finer grid, moved 34 structures' free energies by 0.3 kJ/mol on average (0.4% of a typical barrier), and by at most 3.", "separate_reactants": {"about": "The zero of every level is the cluster alone at 1 mol/L, and the etchant together with its waters at 1 mol/L, each in the continuum. The etchant's waters are arranged as in a further search, for forms with fewer hydrogen bonds, whose softer vibrations lower the free energy. ", "cluster": {"centre": "Si2", "centre's_charge": 0.59, "centre's_neighbours": [{"atoms": "Si2–Ge10", "group": "GeH₂(Si), which leaves", "length_ang": 2.394, "bond_order": 0.96, "charge": 0.07}, {"atoms": "Si2–O1", "group": "OH", "length_ang": 1.681, "bond_order": 0.74, "charge": -0.89, "hydrogen_bonds_accepted": 0, "angle_from_the_leaving_atom": 107}, {"atoms": "Si2–Si3", "group": "SiH₂(Si)", "length_ang": 2.353, "bond_order": 0.95, "charge": 0.19, "angle_from_the_leaving_atom": 109}, {"atoms": "Si2–Si11", "group": "SiH₂(Si)", "length_ang": 2.353, "bond_order": 0.95, "charge": 0.19, "angle_from_the_leaving_atom": 109}], "highest_filled_eV": -9.025, "lowest_empty_eV": 0.227}, "etchant_with_its_waters": {"molecules": "HF₂⁻ + 3 H₂O", "highest_filled_eV": -11.33, "imaginary_modes_counted_as_real_per_cm": ["52i"]}}, "mechanism": "associative: the centre takes a new group, and the bond breaks afterwards", "lowest_path_found": [{"point": "the reactants' complex", "molecules": "GeSi₉H₁₆O + HF₂⁻ + 3 H₂O", "free_energy_at_25_C_kJ_per_mol": {"ωB97M-V": 27.3, "PBE0-D3(BJ)": 22.3, "r²SCAN-D4": 17.6, "LC-ωPBE-D3(BJ)": 30.5, "ωB97M-V in C-PCM": 27.7}, "energy_without_thermal_terms_by_ωB97M-V_kJ_per_mol": -49.1, "centre": "Si2", "centre's_charge": 0.58, "centre's_neighbours": [{"atoms": "Si2–Ge10", "group": "GeH₂(Si), which leaves", "length_ang": 2.404, "bond_order": 0.93, "charge": 0.04}, {"atoms": "Si2–O1", "group": "OH", "length_ang": 1.669, "bond_order": 0.76, "charge": -0.9, "hydrogen_bonds_accepted": 1, "angle_from_the_leaving_atom": 112}, {"atoms": "Si2–Si3", "group": "SiH₂(Si)", "length_ang": 2.348, "bond_order": 0.97, "charge": 0.21, "angle_from_the_leaving_atom": 108}, {"atoms": "Si2–Si11", "group": "SiH₂(Si)", "length_ang": 2.353, "bond_order": 0.95, "charge": 0.19, "angle_from_the_leaving_atom": 109}]}, {"point": "saddle 1", "what": "Between the two ends of its descents, Si2–F12 forms.", "unstable_mode_per_cm": "124i", "that_mode_mostly_changes": ["Si2–F12"], "free_energy_at_25_C_kJ_per_mol": {"ωB97M-V": 53.7, "PBE0-D3(BJ)": 57.4, "r²SCAN-D4": 49.5, "LC-ωPBE-D3(BJ)": 64.0, "ωB97M-V in C-PCM": 49.2}, "energy_without_thermal_terms_by_ωB97M-V_kJ_per_mol": -23.6, "centre": "Si2", "centre's_charge": 0.72, "centre's_neighbours": [{"atoms": "Si2–Ge10", "group": "GeH₂(Si), which leaves", "length_ang": 2.465, "bond_order": 0.83, "charge": -0.04}, {"atoms": "Si2–O1", "group": "OH", "length_ang": 1.687, "bond_order": 0.72, "charge": -0.9, "hydrogen_bonds_accepted": 0, "angle_from_the_leaving_atom": 94}, {"atoms": "Si2–Si3", "group": "SiH₂(Si)", "length_ang": 2.352, "bond_order": 0.93, "charge": 0.18, "angle_from_the_leaving_atom": 98}, {"atoms": "Si2–Si11", "group": "SiH₂(Si)", "length_ang": 2.351, "bond_order": 0.93, "charge": 0.19, "angle_from_the_leaving_atom": 98}, {"atoms": "Si2–F12", "group": "F", "length_ang": 2.195, "bond_order": 0.18, "charge": -0.66, "hydrogen_bonds_accepted": 2, "angle_from_the_leaving_atom": 174}]}, {"point": "intermediate 1", "what": "an adduct", "molecules": "GeSi₉H₁₆OF⁻ + HF + 3 H₂O", "free_energy_at_25_C_kJ_per_mol": {"ωB97M-V": 42.2, "PBE0-D3(BJ)": 46.8, "r²SCAN-D4": 35.8, "LC-ωPBE-D3(BJ)": 60.3, "ωB97M-V in C-PCM": 35.3}, "energy_without_thermal_terms_by_ωB97M-V_kJ_per_mol": -40.4, "centre": "Si2", "centre's_charge": 0.87, "centre's_neighbours": [{"atoms": "Si2–Ge10", "group": "GeH₂(Si), which leaves", "length_ang": 2.596, "bond_order": 0.66, "charge": -0.15}, {"atoms": "Si2–O1", "group": "OH", "length_ang": 1.705, "bond_order": 0.68, "charge": -0.87, "hydrogen_bonds_accepted": 1, "angle_from_the_leaving_atom": 86}, {"atoms": "Si2–Si3", "group": "SiH₂(Si)", "length_ang": 2.353, "bond_order": 0.92, "charge": 0.18, "angle_from_the_leaving_atom": 91}, {"atoms": "Si2–Si11", "group": "SiH₂(Si)", "length_ang": 2.358, "bond_order": 0.91, "charge": 0.15, "angle_from_the_leaving_atom": 90}, {"atoms": "Si2–F12", "group": "F", "length_ang": 1.798, "bond_order": 0.38, "charge": -0.64, "hydrogen_bonds_accepted": 1, "angle_from_the_leaving_atom": 176}]}, {"point": "held point 1", "what": "No lower saddle was found for this part, in which Si2–Ge10 breaks. In its place this is the structure relaxed with Si2–Ge10 held apart, from which DFT falls to the bonded side when it's let go.", "force_left_on_that_bond_eV_per_ang": 0.1, "free_energy_at_25_C_kJ_per_mol": {"ωB97M-V": 60.2, "PBE0-D3(BJ)": 71.3, "r²SCAN-D4": 57.6, "LC-ωPBE-D3(BJ)": 95.3, "ωB97M-V in C-PCM": 55.0}, "energy_without_thermal_terms_by_ωB97M-V_kJ_per_mol": -12.5, "centre": "Si2", "centre's_charge": 1.13, "centre's_neighbours": [{"atoms": "Si2–Ge10", "group": "GeH₂(Si), which leaves", "length_ang": 4.307, "bond_order": 0, "charge": -0.43}, {"atoms": "Si2–O1", "group": "OH", "length_ang": 1.653, "bond_order": 0.76, "charge": -0.9, "hydrogen_bonds_accepted": 1, "angle_from_the_leaving_atom": 89}, {"atoms": "Si2–Si3", "group": "SiH₂(Si)", "length_ang": 2.359, "bond_order": 0.93, "charge": 0.17, "angle_from_the_leaving_atom": 72}, {"atoms": "Si2–Si11", "group": "SiH₂(Si)", "length_ang": 2.367, "bond_order": 0.92, "charge": 0.14, "angle_from_the_leaving_atom": 70}, {"atoms": "Si2–F12", "group": "F", "length_ang": 1.652, "bond_order": 0.59, "charge": -0.58, "hydrogen_bonds_accepted": 1, "angle_from_the_leaving_atom": 169}]}, {"point": "intermediate 2", "what": "an intermediate with the bond broken and a new group on the centre", "molecules": "GeSi₉H₁₆OF⁻ + HF + 3 H₂O", "free_energy_at_25_C_kJ_per_mol": {"ωB97M-V": 43.2, "PBE0-D3(BJ)": 49.1, "r²SCAN-D4": 42.4, "LC-ωPBE-D3(BJ)": 71.2, "ωB97M-V in C-PCM": 35.1}, "energy_without_thermal_terms_by_ωB97M-V_kJ_per_mol": -32.9, "centre": "Si2", "centre's_charge": 1.06, "centre's_neighbours": [{"atoms": "Si2–Ge10", "group": "GeH₂(Si), which leaves", "length_ang": 3.245, "bond_order": 0.18, "charge": -0.34}, {"atoms": "Si2–O1", "group": "OH", "length_ang": 1.663, "bond_order": 0.76, "charge": -0.88, "hydrogen_bonds_accepted": 1, "angle_from_the_leaving_atom": 86}, {"atoms": "Si2–Si3", "group": "SiH₂(Si)", "length_ang": 2.347, "bond_order": 0.94, "charge": 0.16, "angle_from_the_leaving_atom": 75}, {"atoms": "Si2–Si11", "group": "SiH₂(Si)", "length_ang": 2.344, "bond_order": 0.95, "charge": 0.17, "angle_from_the_leaving_atom": 76}, {"atoms": "Si2–F12", "group": "F", "length_ang": 1.677, "bond_order": 0.53, "charge": -0.62, "hydrogen_bonds_accepted": 0, "angle_from_the_leaving_atom": 172}]}, {"point": "saddle 2", "what": "Between the two ends of its descents, H33 moves from O15 to Ge10.", "unstable_mode_per_cm": "1413i", "that_mode_mostly_changes": ["O15–H33", "Ge10–H33"], "free_energy_at_25_C_kJ_per_mol": {"ωB97M-V": 58.3, "PBE0-D3(BJ)": 61.3, "r²SCAN-D4": 42.0, "LC-ωPBE-D3(BJ)": 78.1, "ωB97M-V in C-PCM": 55.5}, "energy_without_thermal_terms_by_ωB97M-V_kJ_per_mol": -10.0, "centre": "Si2", "centre's_charge": 1.13, "centre's_neighbours": [{"atoms": "Si2–Ge10", "group": "GeH₂(Si), which leaves", "length_ang": 3.968, "bond_order": 0, "charge": -0.14}, {"atoms": "Si2–O1", "group": "OH", "length_ang": 1.635, "bond_order": 0.83, "charge": -0.94, "hydrogen_bonds_accepted": 0, "angle_from_the_leaving_atom": 80}, {"atoms": "Si2–Si3", "group": "SiH₂(Si)", "length_ang": 2.364, "bond_order": 0.92, "charge": 0.14, "angle_from_the_leaving_atom": 72}, {"atoms": "Si2–Si11", "group": "SiH₂(Si)", "length_ang": 2.364, "bond_order": 0.93, "charge": 0.17, "angle_from_the_leaving_atom": 78}, {"atoms": "Si2–F12", "group": "F", "length_ang": 1.657, "bond_order": 0.57, "charge": -0.6, "hydrogen_bonds_accepted": 0, "angle_from_the_leaving_atom": 173}], "other_changing_bonds": [{"atoms": "Ge10–H33", "length_ang": 1.847, "bond_order": 0.56}, {"atoms": "O15–H33", "length_ang": 1.272, "bond_order": 0.37}]}, {"point": "the products' complex", "molecules": "GeSi₉H₁₇OF + F⁻ + 3 H₂O", "free_energy_at_25_C_kJ_per_mol": {"ωB97M-V": -29.4, "PBE0-D3(BJ)": -11.3, "r²SCAN-D4": -28.0, "LC-ωPBE-D3(BJ)": -16.6, "ωB97M-V in C-PCM": -26.2}, "energy_without_thermal_terms_by_ωB97M-V_kJ_per_mol": -100.1, "centre": "Si2", "centre's_charge": 1.13, "centre's_neighbours": [{"atoms": "Si2–Ge10", "group": "GeH₃(Si), which leaves", "length_ang": 4.386, "bond_order": 0, "charge": 0.24}, {"atoms": "Si2–O1", "group": "OH", "length_ang": 1.627, "bond_order": 0.85, "charge": -0.92, "hydrogen_bonds_accepted": 1}, {"atoms": "Si2–Si3", "group": "SiH₂(Si)", "length_ang": 2.366, "bond_order": 0.92, "charge": 0.14}, {"atoms": "Si2–Si11", "group": "SiH₂(Si)", "length_ang": 2.362, "bond_order": 0.93, "charge": 0.16}, {"atoms": "Si2–F12", "group": "F", "length_ang": 1.653, "bond_order": 0.57, "charge": -0.6, "hydrogen_bonds_accepted": 0}]}], "barrier": {"at_25_C_kJ_per_mol": {"ωB97M-V": 60.2, "PBE0-D3(BJ)": 71.3, "r²SCAN-D4": 57.6, "LC-ωPBE-D3(BJ)": 95.3, "ωB97M-V in C-PCM": 55.5}, "range_over_the_methods_kJ_per_mol": 39.8, "that_range_as_percent_of_ωB97M-V's_barrier": 66, "by_ωB97M-V_it_runs": "from the separate reactants to held point 1", "its_parts_by_ωB97M-V_kJ_per_mol": {"energy_in_a_vacuum": -102.5, "the_continuum": 90.0, "zero_point_energy": 8.1, "thermal_enthalpy": -4.8, "minus_T_times_entropy": 69.4}, "the_same_rise_by_the_structures'_B3LYP-D4_kJ_per_mol": 80.7}, "rates": [{"celsius": 25, "barrier_by_ωB97M-V_kJ_per_mol": 60.2, "log10_of_the_rate_per_second_with_1_mol_per_L_of_etchant": {"ωB97M-V": 2.2, "PBE0-D3(BJ)": 0.3, "r²SCAN-D4": 2.7, "LC-ωPBE-D3(BJ)": -3.9, "ωB97M-V in C-PCM": 3.1}, "log10_of_the_dilute_rate_constant_from_the_separate_reactants_by_ωB97M-V_L_per_mol_s": 2.2}, {"celsius": 80, "barrier_by_ωB97M-V_kJ_per_mol": 72.7, "log10_of_the_rate_per_second_with_1_mol_per_L_of_etchant": {"ωB97M-V": 2.1, "PBE0-D3(BJ)": 0.5, "r²SCAN-D4": 2.5, "LC-ωPBE-D3(BJ)": -3.1, "ωB97M-V in C-PCM": 2.7}}], "another_path": {"mechanism": "associative: the centre takes a new group, and the bond breaks afterwards", "points": ["the reactants' complex", "saddle 1", "intermediate 1", {"point": "saddle 3", "what": "Between the two ends of its descents, Si2–Ge10 breaks and H17 moves from O1 to Ge10.", "unstable_mode_per_cm": "1422i", "that_mode_mostly_changes": ["O1–H17", "Ge10–H17"], "free_energy_at_25_C_kJ_per_mol": {"ωB97M-V": 78.0, "PBE0-D3(BJ)": 78.0, "r²SCAN-D4": 57.4, "LC-ωPBE-D3(BJ)": 101.6, "ωB97M-V in C-PCM": 69.9}, "energy_without_thermal_terms_by_ωB97M-V_kJ_per_mol": 21.3, "centre": "Si2", "centre's_charge": 1.13, "centre's_neighbours": [{"atoms": "Si2–Ge10", "group": "GeH₂(Si), which leaves", "length_ang": 4.128, "bond_order": 0, "charge": -0.18}, {"atoms": "Si2–O1", "group": "OH", "length_ang": 1.623, "bond_order": 0.84, "charge": -0.94, "hydrogen_bonds_accepted": 2, "angle_from_the_leaving_atom": 41}, {"atoms": "Si2–Si3", "group": "SiH₂(Si)", "length_ang": 2.365, "bond_order": 0.91, "charge": 0.15, "angle_from_the_leaving_atom": 94}, {"atoms": "Si2–Si11", "group": "SiH₂(Si)", "length_ang": 2.367, "bond_order": 0.91, "charge": 0.15, "angle_from_the_leaving_atom": 91}, {"atoms": "Si2–F12", "group": "F", "length_ang": 1.662, "bond_order": 0.58, "charge": -0.58, "hydrogen_bonds_accepted": 1, "angle_from_the_leaving_atom": 147}], "other_changing_bonds": [{"atoms": "O1–H17", "length_ang": 1.254, "bond_order": 0.36}, {"atoms": "Ge10–H17", "length_ang": 1.832, "bond_order": 0.55}]}, "the products' complex"], "barrier_at_25_C_kJ_per_mol": {"ωB97M-V": 78.0, "PBE0-D3(BJ)": 78.0, "r²SCAN-D4": 57.4, "LC-ωPBE-D3(BJ)": 101.6, "ωB97M-V in C-PCM": 69.9}}, "net_reaction": {"about": "That bond's reaction with the neutral reagent, between separate molecules in the continuum with no explicit water, each at 1 mol/L but for water, which is pure. Against eight measured equilibria, ωB97M-V's net reactions are 28 kJ/mol (109%) too favourable for the four in which HF replaces a borate's OH, and 6 (47%) off on average for the rest. Against the NBS tables (Wagman et al., J. Phys. Chem. Ref. Data 11, Suppl. 2, 1982), ωB97M-V in SMD hydrates a lone HF 14 kJ/mol (43%) too weakly, and a water 4 kJ/mol (16%) too strongly, which by itself makes the side with HF too high.", "smiles": "F + O[Si]12[SiH2][SiH]3[SiH2][SiH]([SiH2][SiH]([SiH2]3)[GeH2]1)[SiH2]2 >> O[Si]1(F)[SiH2][SiH]2[SiH2][SiH]([GeH3])[SiH2][SiH]([SiH2]2)[SiH2]1", "free_energy_at_25_C_kJ_per_mol": {"ωB97M-V": -75.9, "PBE0-D3(BJ)": -55.6, "r²SCAN-D4": -70.8, "LC-ωPBE-D3(BJ)": -64.8, "ωB97M-V in C-PCM": -73.5}, "energy_without_thermal_terms_by_ωB97M-V_kJ_per_mol": -107.8}, "starts_in_the_search": 9743, "doubts": ["Some of these results are doubtful; see the notes after them."], "series": ["M(OH)–M′ in a ten-atom cage, as on a (111) face, in which what changes is the elements", "Si(OH)–Ge at a corner of a ten-atom cage cut from silicon and capped with H, as on a (111) face, with Si elsewhere with each etchant"], "structures_ang": {"the separate cluster": ["O -2.945 -1.892 1.691", "Si -1.679 -1.040 0.986", "Si 0.013 -0.554 2.547", "Si 1.805 0.537 1.488", "Si 1.036 2.537 0.530", "Si -0.632 2.065 -1.052", "Si 0.269 0.694 -2.731", "Si 1.049 -1.311 -1.795", "Si 2.697 -0.834 -0.195", "Ge -0.775 -2.444 -0.728", "Si -2.419 0.970 0.010", "H -3.428 -1.461 2.414", "H -0.528 0.317 3.629", "H 0.493 -1.815 3.180", "H 2.862 0.840 2.497", "H 2.168 3.249 -0.127", "H 0.489 3.428 1.592", "H -1.123 3.337 -1.657", "H -0.771 0.402 -3.758", "H 1.389 1.408 -3.406", "H 1.617 -2.182 -2.864", "H 3.847 -0.141 -0.842", "H 3.204 -2.101 0.401", "H -1.867 -2.778 -1.770", "H -0.280 -3.775 -0.117", "H -3.495 0.682 -0.981", "H -2.996 1.862 1.056"], "the reactants' complex": ["O -0.791 2.424 0.579", "Si -0.477 0.791 0.718", "Si -0.223 0.304 3.000", "Si 0.201 -1.987 3.307", "Si -1.585 -3.232 2.433", "Si -1.808 -2.791 0.139", "Si 0.174 -3.394 -0.965", "Si 1.976 -2.174 -0.092", "Si 2.174 -2.617 2.203", "Ge 1.562 0.169 -0.394", "Si -2.234 -0.502 -0.166", "F 0.729 4.663 -2.395", "F 1.362 3.055 -3.908", "O 1.461 4.156 0.184", "O -1.551 3.319 -1.786", "O -0.749 1.357 -3.601", "H -1.121 2.752 -0.314", "H 0.902 1.103 3.564", "H -1.460 0.679 3.743", "H 0.337 -2.265 4.767", "H -2.847 -2.874 3.140", "H -1.338 -4.685 2.648", "H -2.946 -3.582 -0.413", "H 0.037 -3.122 -2.424", "H 0.412 -4.855 -0.795", "H 3.234 -2.565 -0.791", "H 2.421 -4.069 2.428", "H 3.331 -1.866 2.766", "H 2.752 0.968 0.188", "H 1.494 0.482 -1.905", "H -2.400 -0.218 -1.618", "H -3.513 -0.144 0.511", "H 1.085 3.824 -3.199", "H 1.246 4.368 -0.751", "H 0.733 3.563 0.456", "H -1.407 2.568 -2.409", "H -0.797 3.920 -1.989", "H -0.444 0.597 -3.083", "H 0.066 1.879 -3.776"], "saddle 1": ["O -2.042 2.524 0.043", "Si -1.250 1.037 -0.028", "Si 1.012 1.009 -0.673", "Si 1.724 -1.141 -1.313", "Si 1.116 -2.706 0.324", "Si -1.219 -2.827 0.504", "Si -2.133 -3.379 -1.584", "Si -1.582 -1.688 -3.109", "Si 0.746 -1.732 -3.360", "Ge -2.237 0.441 -2.207", "Si -2.099 -0.765 1.222", "F -0.516 1.742 1.917", "F 1.351 4.939 0.056", "O 3.123 2.284 3.089", "O 1.223 0.315 3.267", "O 1.026 3.810 2.168", "H -1.836 2.992 0.868", "H 1.964 1.508 0.355", "H 1.166 1.895 -1.866", "H 3.212 -1.136 -1.449", "H 1.698 -2.301 1.638", "H 1.675 -4.047 -0.009", "H -1.574 -3.881 1.502", "H -3.613 -3.504 -1.451", "H -1.614 -4.700 -2.041", "H -2.234 -1.970 -4.423", "H 1.178 -0.762 -4.407", "H 1.214 -3.083 -3.784", "H -1.904 1.486 -3.313", "H -3.794 0.417 -2.157", "H -1.883 -0.663 2.691", "H -3.577 -0.826 1.012", "H 1.224 4.447 0.940", "H 2.531 1.492 3.150", "H 3.744 2.078 2.374", "H 1.407 -0.507 2.788", "H 0.528 0.782 2.734", "H 0.389 3.050 2.054", "H 1.857 3.371 2.479"], "intermediate 1": ["O -1.691 0.103 -1.998", "Si -0.294 -0.319 -1.116", "Si 0.287 -2.596 -0.987", "Si 1.515 -3.147 0.942", "Si 3.136 -1.505 1.358", "Si 2.106 0.535 1.883", "Si 0.655 0.237 3.701", "Si -1.015 -1.271 3.052", "Si 0.074 -3.326 2.784", "Ge -1.893 -0.574 0.913", "Si 0.901 1.356 0.035", "F 0.727 -0.085 -2.578", "F -1.678 1.059 -4.748", "O -2.767 2.519 -1.269", "O 0.306 2.174 -3.981", "O -0.730 4.008 -2.315", "H -1.573 0.258 -2.954", "H 1.077 -3.075 -2.162", "H -0.960 -3.419 -0.968", "H 2.201 -4.455 0.714", "H 4.016 -1.934 2.484", "H 4.008 -1.340 0.159", "H 3.164 1.527 2.245", "H 1.413 -0.252 4.890", "H 0.069 1.558 4.069", "H -2.028 -1.387 4.147", "H 0.844 -3.711 4.002", "H -0.905 -4.422 2.521", "H -3.076 -1.576 0.670", "H -2.665 0.747 1.270", "H 1.871 2.100 -0.826", "H -0.046 2.382 0.564", "H 0.659 1.441 -3.429", "H -2.440 1.616 -1.506", "H -2.825 2.502 -0.301", "H -0.006 2.871 -3.336", "H -0.833 1.579 -4.466", "H -1.465 3.521 -1.860", "H -0.140 4.303 -1.605"], "held point 1": ["O 1.065 -2.589 -0.689", "Si -0.181 -1.660 -0.126", "Si -1.628 -1.030 -1.880", "Si -3.062 0.745 -1.308", "Si -3.147 0.963 1.025", "Si -1.048 1.646 1.821", "Si -0.393 3.634 0.759", "Si -0.168 3.355 -1.560", "Si -2.317 2.746 -2.282", "Ge 1.572 1.730 -2.122", "Si 0.529 -0.066 1.475", "F -1.049 -2.740 0.773", "F 4.049 -1.789 1.390", "O 0.445 -3.775 3.139", "O 2.544 -3.679 1.389", "O 3.230 -1.208 -1.270", "H 1.998 -3.482 0.594", "H -0.819 -0.700 -3.083", "H -2.441 -2.240 -2.202", "H -4.425 0.408 -1.818", "H -4.179 1.971 1.398", "H -3.539 -0.333 1.649", "H -1.146 1.872 3.294", "H 0.898 4.063 1.375", "H -1.396 4.684 1.114", "H 0.000 4.752 -2.088", "H -3.329 3.799 -1.966", "H -2.353 2.561 -3.763", "H 2.734 2.817 -1.918", "H 1.434 1.991 -3.697", "H 0.680 -0.828 2.749", "H 1.859 0.492 1.127", "H 3.612 -1.173 -0.370", "H 0.227 -4.678 3.416", "H -0.254 -3.534 2.506", "H 3.406 -2.585 1.445", "H 1.880 -3.720 2.124", "H 1.892 -2.098 -0.992", "H 2.821 -0.323 -1.429"], "intermediate 2": ["O 0.570 -1.215 -2.427", "Si 0.368 0.349 -1.899", "Si -1.832 0.877 -1.277", "Si -1.978 2.580 0.342", "Si -0.096 3.965 0.165", "Si 1.820 2.788 0.826", "Si 1.529 1.984 3.014", "Si -0.267 0.483 3.024", "Si -2.153 1.785 2.545", "Ge 0.031 -0.926 1.066", "Si 2.266 1.084 -0.736", "F 0.511 1.211 -3.331", "F 1.164 -4.832 -0.544", "O 2.344 -2.932 -1.436", "O -1.463 -4.013 -0.377", "O -1.531 -2.769 -2.793", "H -0.247 -1.774 -2.595", "H -2.541 1.403 -2.489", "H -2.597 -0.327 -0.857", "H -3.190 3.392 0.010", "H -0.271 5.169 1.028", "H 0.057 4.447 -1.239", "H 2.983 3.727 0.792", "H 2.795 1.314 3.435", "H 1.349 3.156 3.922", "H -0.415 -0.062 4.415", "H -2.331 2.962 3.447", "H -3.405 0.978 2.653", "H -1.213 -1.895 1.339", "H 1.149 -1.906 1.633", "H 3.215 1.678 -1.733", "H 3.000 -0.040 -0.098", "H 1.701 -2.270 -1.819", "H 1.671 -4.029 -0.936", "H 2.927 -3.192 -2.167", "H -1.424 -3.282 0.271", "H -0.548 -4.366 -0.389", "H -2.360 -2.273 -2.875", "H -1.587 -3.228 -1.913"], "saddle 2": ["O 1.500 1.685 -2.316", "Si 1.829 0.283 -1.542", "Si -0.076 -1.097 -1.313", "Si -0.011 -2.590 0.505", "Si 2.158 -2.809 1.363", "Si 2.900 -0.726 2.146", "Si 1.404 0.087 3.768", "Si -0.756 0.345 2.896", "Si -1.457 -1.768 2.161", "Ge -0.610 1.958 1.102", "Si 3.267 0.678 0.292", "F 2.782 -0.595 -2.575", "F -0.805 2.255 -3.144", "O -3.980 0.438 -1.981", "O -2.493 2.590 -1.290", "O -2.320 0.379 -4.164", "H 0.568 1.896 -2.656", "H -0.198 -1.878 -2.579", "H -1.301 -0.270 -1.188", "H -0.497 -3.922 0.037", "H 2.160 -3.805 2.472", "H 3.078 -3.313 0.304", "H 4.227 -0.922 2.806", "H 1.461 -0.863 4.920", "H 1.914 1.397 4.267", "H -1.671 0.771 3.999", "H -1.511 -2.737 3.295", "H -2.831 -1.695 1.583", "H 0.096 3.147 1.862", "H 0.668 1.304 0.436", "H 4.660 0.392 -0.174", "H 3.233 2.112 0.683", "H -1.822 2.334 -0.240", "H -3.420 0.293 -2.787", "H -3.762 -0.300 -1.392", "H -1.680 1.062 -3.825", "H -1.803 2.507 -2.033", "H -3.101 1.811 -1.436", "H -1.800 -0.433 -4.262"], "the products' complex": ["O -0.976 -2.470 -1.638", "Si 0.425 -1.659 -1.481", "Si 0.271 0.567 -2.266", "Si 2.068 1.910 -1.544", "Si 3.812 0.596 -0.684", "Si 3.075 -0.583 1.207", "Si 2.289 0.914 2.836", "Si 0.569 2.278 2.010", "Si 1.338 3.410 0.105", "Ge -1.386 0.994 1.505", "Si 1.396 -2.127 0.622", "F 1.524 -2.315 -2.527", "F -2.737 -1.586 -3.019", "O -3.855 0.065 -1.386", "O -2.451 -3.484 0.513", "O -4.279 -1.387 0.890", "H -1.744 -2.094 -2.270", "H 0.298 0.499 -3.755", "H -1.014 1.198 -1.864", "H 2.577 2.695 -2.707", "H 4.959 1.471 -0.313", "H 4.286 -0.363 -1.721", "H 4.225 -1.337 1.788", "H 3.416 1.782 3.282", "H 1.812 0.147 4.020", "H 0.199 3.280 3.052", "H 0.253 4.267 -0.449", "H 2.467 4.302 0.495", "H -1.996 0.385 2.785", "H -1.046 -0.163 0.550", "H 0.365 -2.188 1.690", "H 2.016 -3.478 0.510", "H -3.417 -0.555 -2.040", "H -3.179 0.730 -1.182", "H -2.453 1.871 0.817", "H -1.900 -3.156 -0.229", "H -3.092 -2.755 0.677", "H -4.124 -0.825 0.086", "H -3.991 -0.839 1.636"], "saddle 3": ["O -0.603 1.528 0.033", "Si 0.375 0.795 1.101", "Si 2.491 0.287 0.176", "Si 2.692 -1.903 -0.647", "Si 1.985 -3.388 1.025", "Si -0.316 -3.108 1.379", "Si -1.457 -3.607 -0.611", "Si -0.814 -2.331 -2.474", "Si 1.529 -2.347 -2.639", "Ge -1.696 -0.084 -2.361", "Si -0.708 -0.964 2.256", "F 0.702 1.926 2.274", "F -1.882 5.115 2.254", "O 0.218 3.914 -0.944", "O 0.404 4.701 1.614", "O -2.903 2.748 1.036", "H -1.066 0.886 -0.939", "H 3.516 0.443 1.249", "H 2.802 1.282 -0.889", "H 4.145 -2.131 -0.911", "H 2.740 -3.141 2.286", "H 2.258 -4.791 0.602", "H -0.766 -4.082 2.420", "H -2.922 -3.455 -0.372", "H -1.218 -5.060 -0.865", "H -1.288 -3.112 -3.662", "H 1.973 -1.367 -3.673", "H 2.005 -3.687 -3.095", "H -1.381 0.416 -3.821", "H -3.238 -0.380 -2.487", "H -0.201 -0.970 3.659", "H -2.171 -0.681 2.308", "H -0.902 4.954 1.994", "H -0.113 3.016 -0.678", "H -0.528 4.336 -1.398", "H 0.650 3.848 2.018", "H 0.371 4.500 0.635", "H -2.597 3.569 1.463", "H -2.085 2.328 0.687"]}, "notes_on_the_results": {"doubts": ["The highest point of the climb is held point 1, and no saddle, so the barrier is only a rough one."]}, "run_times": ["search by a learned potential (OrbMol-v2) plus a model of solvation (39 atoms): 803 s on 32 vCPUs (AMD EPYC).", "convergence of saddles, with the descents to their ends, by B3LYP-D4 in C-PCM water, in PySCF, 4 runs (39 atoms): 992 to 3,486 s each on 32 vCPUs (AMD EPYC, Intel Xeon).", "relaxation of the lowest candidates by B3LYP-D4 in C-PCM water, in PySCF, 4 runs (39 atoms): 1,378 to 2,380 s each on 32 vCPUs (AMD EPYC, Intel Xeon).", "vibrations by B3LYP-D4 in C-PCM water, in PySCF, 18 runs (27 to 39 atoms): 943 to 3,224 s each on 32 vCPUs (AMD EPYC, Intel Xeon).", "search by a learned potential (OrbMol-v2) plus a model of solvation, 3 runs (12 to 29 atoms): 45 to 693 s each on 16 vCPUs (AMD EPYC).", "relaxation of the lowest candidates by B3LYP-D4 in C-PCM water, in PySCF, 2 runs (27 to 29 atoms): 77 to 739 s each on 16 vCPUs (AMD EPYC).", "relaxation of the lowest candidates by B3LYP-D4 in C-PCM water, in PySCF, 2 runs (2 to 12 atoms): 12 to 105 s each on 4 vCPUs (AMD EPYC).", "vibrations by B3LYP-D4 in C-PCM water, in PySCF, 2 runs (2 to 12 atoms): 7 to 189 s each on 4 vCPUs (AMD EPYC).", "search by a learned potential (OrbMol-v2) plus a model of solvation (2 atoms): 11 s on 4 vCPUs (AMD EPYC).", "def2-TZVPD single points in PySCF, in four functionals in SMD water, and in ωB97M-V also in C-PCM and a vacuum, 8 runs (39 atoms): 966 to 1,702 s each on 16 vCPUs (AMD EPYC, Intel Xeon).", "def2-TZVPD single points in PySCF, in four functionals in SMD water, and in ωB97M-V also in C-PCM and a vacuum, 2 runs (27 to 29 atoms): 724 to 1,117 s each on 8 vCPUs (AMD EPYC, Intel Xeon).", "def2-TZVPD single points in PySCF, in four functionals in SMD water, and in ωB97M-V also in C-PCM and a vacuum, 2 runs (2 to 12 atoms): 11 to 116 s each on 4 vCPUs (AMD EPYC, Intel Xeon)."]}